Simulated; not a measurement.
{"title": "A matched pair for the selective deposition of HfO₂: HfCl₄, with no inhibitor, on oxidised Ru and on SiO₂", "precursor": "HfCl₄ [hafnium tetrachloride]", "series": ["Selective deposition: HfCl₄ [hafnium tetrachloride], with no inhibitor, on two surfaces. The first is each member in turn, and the second is amorphous SiO₂ with 4.1 OH per nm²", "Selective deposition: each precursor, with no inhibitor, on two surfaces. The first is a disordered RuO₂ layer on Ru(0001), with 3.8 OH per nm² (a model of ruthenium's native oxide), and the second is amorphous SiO₂ with 4.1 OH per nm²"], "method": "Plane-wave PAW DFT, on periodic slabs. Learned potentials quenched any glass and proposed the poses and paths, and r²SCAN+rVV10 refined the lowest, so it gives the structures, bond lengths and charges. The other functionals' energies are single points on those structures, with hybrids only where the slab has a gap. A lower pose or path may exist, and only a few sorts of first reaction were searched.", "known_errors": "Such calculations failed our test of whether they predict a measured selectivity. A kinetic rule, which we fixed beforehand, turned their energies into a call of growth on one surface, on the other, or with no selectivity. It was right for 22 of 50 published cases (44%), where always saying “no selectivity” is right for 25. Of the 25 selective cases it got 6 and had 3 backwards, and it called 9 of the other 25 selective. Where all the functionals agreed it was right for 19 of 38. On 24 further cases it got 11, as does that same guess. This tests the slabs, the energies and that rule together, and says nothing of any one energy's accuracy. The simpler comparisons of rates that are given here weren't tested themselves, and neither they nor the methods' agreement should be read as a forecast of whether or where a film grows. Each surface is one small, ideal patch, which is taken to stay as it is. A rate is that of the most reactive site that was found, however scarce, so a face with few such sites can seem as reactive as one with many. Steps, grain boundaries, dirt, later reactions, the precursor's decomposition in the gas and the growth of nuclei are left out, so a ratio of first steps' rates isn't a film's selectivity. This method's transition states missed our check against measurements: r²SCAN+rVV10 put 18 of 19, mostly of small molecules on silicon and metals, lower against the gas than experiments do, and was off by 0.38 eV on average (76% of their mean size, or 3.7 decades in a rate at 250 °C), and rev-vdW-DF2 by 0.30 eV (59%). A second check judged r²SCAN+rVV10's mean errors by pass marks that we fixed beforehand. Its measurements are mostly of small molecules, and its desorptions mostly of weakly bound ones, near 200 K. The 55 free-energy barriers to desorption from metals were 22% off, mostly too high, which passes, but is no better than guessing one value for all (rev-vdW-DF2 was 30% off, mostly too low, and misses). Without Au and Ag r²SCAN+rVV10's error is 32%, which would miss. The 31 on bare oxides and graphite were 18% off, which passes (rev-vdW-DF2 was 29% off, and misses). The 20 prefactors of desorption were 1.5 decades off, mostly too high, which only just passes, but is no better than guessing one value for all. The 16 free-energy barriers to a first reaction on metals were 26% off, mostly too low, which misses (rev-vdW-DF2 was 26% off, mostly too low, and misses). The 14 free-energy barriers to a layer's decomposition on metals were 51% off, mostly too high, which misses, and is no better than guessing one value for all (rev-vdW-DF2 was 50% off, and misses). The worst was four times too high, in a perfect layer that left its fragments no free site, and 3 more layers gave no value. The 10 chances that a precursor reacts at a collision were 4.2 decades off, too high in 8, which misses, and is no better than guessing one value for all (rev-vdW-DF2 was 4.0 decades off, too high in 8, and misses). About half of those references are our estimates from the dose that saturates a face, whereas the calculation is for its best site. The 12 chances that H₂ or CH₄ reacts at a collision with a metal were 1.6 decades off, too high in 12, which passes (rev-vdW-DF2 was 1.0 decades off, too high in 10, and passes). The 43 full layers' densities were 27% off, which misses. On metals the outcome was right for 42 of 43 molecules that react on heating, and 18 of 27 that leave whole, which misses. Another 5 of its slowest cases hadn't ended. No rate was checked for a precursor of Mo, Ru or Hf, on a native oxide, or for any precursor on a layer. The SiO₂ slab isn't in its lowest form. The values here count from the slab as it was prepared, unless they say otherwise.", "definitions": "Energies are electronic ones, in eV, with no zero-point term. A binding energy, a top and a reaction energy count from the surface and the molecule apart, and are negative where they lie lower. A reaction's top is its highest saddle, or what stands in for one, and its products may lie higher still. Its barrier is that top above the whole molecule's bound state, as it's given. No barrier was searched between that state and the gas or a path's start, so the desorption barrier is taken as the binding's size. A reaction's values are those of the site where its path was followed, and its product may lie lower at another. A table of the fastest reaction's rates takes each method's own fastest at each temperature. A star marks what is bound to the surface, and ·H a molecule or ligand that has taken up a hydrogen.", "rates": {"about": "Rates are by transition-state theory, from each named method's energies on r²SCAN+rVV10's structures, with a value for each temperature. The spread is the range of the methods' logarithms. rev-vdW-DF2 and optB88-vdW are close kin, so their agreement shows little. Gases are ideal, with their translation, rigid rotation, symmetry number and spin. Calculated vibrations are r²SCAN+rVV10's harmonic ones, of the whole molecule and of the surface's light atoms that it engages. A small imaginary one counts as real, and any under 50 cm⁻¹ is raised to that. Estimated vibrations come from a rule of ours, which turns a gas's rigid motions into soft vibrations and is fitted to calculated ones, so their prefactors are only typical ones. On 919 calculated states, most of them outside that fit, it misses the free energy's thermal part by 12% on average (about 13-fold in a rate at 280 °C), and by far more with bulky ligands, so it's shifted to match a like calculated state where there is one. Every site is taken to cover 0.2 nm², to match the calculated one, to ignore its neighbours and to trap each molecule that strikes it while it's empty. Desorption follows from that by detailed balance. “At once” marks a constant over kT/h, about 10¹³ s⁻¹, where this theory fails and no spread is given. A reaction's rate is how fast an unreacted site is converted for good, if that were its only reaction. A product can fall back until its by-product leaves, or until a further step uses it up, which is assumed to take a second. Only the time that a site spends unreacted is counted, so a rate can exceed that step's. The rate includes the wait for a molecule, so it can't exceed the collisions, and methods that all reach that limit may still differ on the barrier. Tunnelling, other conformers and a weakly bound molecule's free gliding are left out, so the spread isn't the whole error. These are single steps on an ideal face, and not rates of growth.", "celsius": [150, 250, 350], "pressures_Pa": {"precursor": 10}}, "surfaces": {"oxidised Ru": {"is": "a disordered RuO₂ layer on Ru(0001), with 3.8 OH per nm² (a model of ruthenium's native oxide)", "note": "This is one patch of 1.6 nm², whose sites differ from each other and from other patches', and it has many forms of much the same energy. Its thickness and oxygen content were set, and not calculated. In r²SCAN+rVV10 some of its Ru have weak moments, which weren't checked against a measurement.", "work_function_eV": {"r²SCAN+rVV10": 5.54}}, "SiO₂": {"is": "amorphous SiO₂ with 4.1 OH per nm²", "note": "This is one patch of 1.5 nm² of one glass, whose sites differ from each other and from other patches'. It has strained small rings, and hollows about 5 Å deep.", "slab's_band_edges_from_the_vacuum_eV": {"r²SCAN+rVV10": {"highest_filled": -8.15, "lowest_empty": -1.93}, "HSE06-D3(BJ)": {"highest_filled": -9.09, "lowest_empty": -1.75}}}}, "precursor_on_the_clean_surfaces": {"SiO₂": {"cell": "1.45 nm², 101 atoms before the gas, 1×1 k-points and 540 eV", "whole_molecule": {"held_by": "2 bonds between its Hf and the face's O and 2 hydrogen bonds between its Cl and the face's H", "shortest_distances_Å": {"its Hf to the face's O": 2.32, "its Cl to the face's H": 2.36}, "its_most_stretched_bond": "Hf–Cl, by 6%", "bader_charge_of_the_bound_molecule_e": -0.04, "binding_energy_eV": {"r²SCAN+rVV10": -1.32, "rev-vdW-DF2": -1.03, "optB88-vdW": -1.28, "HSE06-D3(BJ)": -1.36, "ωB97M-V": -1.44, "spread": "0.41 eV (31%)"}, "vibrations": "calculated", "desorption": {"log10_prefactor_per_second_at_250_C": 17.4, "log10_rate_constant_per_second": {"r²SCAN+rVV10": [3.0, 5.7, 7.6], "rev-vdW-DF2": [6.4, 8.5, 9.9], "optB88-vdW": [3.5, 6.2, 8.0], "HSE06-D3(BJ)": [2.5, 5.4, 7.3], "ωB97M-V": [1.6, 4.6, 6.7], "spread": [4.8, 3.9, 3.2]}}}, "fastest_reaction_by_r²SCAN+rVV10_at_250_C": {"equation": "O–H* + HfCl₄ → O–HfCl₃* + HCl", "sort": "exchange of its Cl with the face's O–H", "lengths_at_its_top_Å": {"O–H, parting": 1.39, "H–Cl, forming": 1.43, "Hf–O, forming": 2.1}, "reaction_energy_with_the_by_product_in_the_gas_eV": {"r²SCAN+rVV10": -0.56, "rev-vdW-DF2": -0.43, "optB88-vdW": -0.59, "HSE06-D3(BJ)": -0.66, "ωB97M-V": -0.67, "spread": "0.24 eV (43%)"}, "desorption_barrier_of_the_by_product_eV": {"r²SCAN+rVV10": 0.5, "rev-vdW-DF2": 0.4, "optB88-vdW": 0.49, "HSE06-D3(BJ)": 0.43, "ωB97M-V": 0.49, "spread": "0.10 eV (20%)"}, "vibrations": "calculated", "log10_prefactor_per_second_at_250_C": 12.5}, "log10_rate_of_the_fastest_reaction_per_site_per_second": {"r²SCAN+rVV10": [4.2, 4.1, 4.0], "rev-vdW-DF2": [4.1, 3.7, 3.1], "optB88-vdW": [4.2, 4.1, 4.0], "HSE06-D3(BJ)": [4.2, 4.1, 4.0], "ωB97M-V": [4.1, 4.1, 4.0], "spread": [0.1, 0.4, 0.9]}}}, "run_times": {"about": "Measured hours of all the calculations that this pair draws on, most of which other records share. A card is a GPU.", "programs": ["dft", "dft", "PET-MAD-S 1.6.0", "PET-OMat-S 1.0.0", "dft-python", "simple-dftd3 1.7"], "r²SCAN+rVV10": {"core_hours": 320.29, "card_hours": 2.94}, "rev-vdW-DF2": {"core_hours": 43.12}, "optB88-vdW": {"core_hours": 40.62}, "HSE06-D3(BJ)": {"core_hours": 0.09, "card_hours": 0.02}, "ωB97M-V": {"core_hours": 0.2, "card_hours": 0.05}, "searches, and other runs": {"core_hours": 221.44, "card_hours": 0.04}}}